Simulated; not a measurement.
{"formula": "MnV2TeO7", "space_group": "P-1", "property": "phonon spectrum", "method": {"name": "harmonic phonons by finite displacements in r²SCAN+U", "program": "The DFT code for the forces and phonopy 4.13 for the interpolation, with our own scripts for the force constants and sums", "known_error": "In our tests of r²SCAN on magnetic insulators, mostly with a U, the highest optical frequency at Γ, without any longitudinal shift, was typically 1% from the measured one and at worst 35% (17 crystals), and the entropy, which lacks the spins' part, up to 22% too low (4)."}, "notes": ["The force constants are from frozen waves at 8 distinct wavevectors, on a superlattice that is at least 13 Å across.", "The LO–TO splitting is from Born charges and ε∞ found by perturbation theory with PBEsol+U, on the crystal as relaxed in PBEsol+U, with a U of 3.9 eV on Mn and 2.4 eV on V, so the longitudinal modes and the highest frequency are less sure than the rest.", "The optical frequencies at Γ are without the shift of the longitudinal modes.", "The sums over the modes are given whether or not the crystal survives to each temperature, and leave out anharmonicity, thermal expansion and the spins' part.", "An instability between the calculated wavevectors could be missed, as could a weak one to a uniform strain.", "The Debye temperature is that of a Debye spectrum with the same mean frequency, and can lie far from the usual one, which rests on the sound waves.", "The dispersion's lines are in the reciprocal axes of the conventional cell, and run from Γ up to the wave that doubles the primitive cell. A point with * is interpolated, which is least sure for the lowest branches, and can make a real mode imaginary. At ζ = 0 the longitudinal modes have their shift for that direction.", "Wavevectors q are in the reciprocal axes of the conventional cell.", "The values leave out spin–orbit coupling.", "The remaining notes are on the crystal's structure and ground state.", "In our tests on oxides, the gap in r²SCAN with a U missed measured ones by 0.5 eV on average, and was about as often too wide as too narrow.", "r²SCAN+U can choose the wrong magnetic order, or give one to a crystal that really has none."], "structure": {"cell": {"a": 6.71, "b": 6.906, "c": 7.843, "alpha": 94.22, "beta": 113.66, "gamma": 114.83}, "sites": [["Mn", "2i", 0.0573, 0.4322, 0.3213], ["V", "2i", 0.0081, 0.0671, 0.8268], ["V", "2i", 0.4737, 0.6129, 0.8306], ["Te", "2i", 0.4452, 0.8088, 0.2143], ["O", "2i", 0.0529, 0.1317, 0.3474], ["O", "2i", 0.1542, 0.7568, 0.2463], ["O", "2i", 0.2345, 0.0911, 0.0852], ["O", "2i", 0.2509, 0.595, 0.6173], ["O", "2i", 0.2888, 0.7251, 0.9417], ["O", "2i", 0.3224, 0.3181, 0.8667], ["O", "2i", 0.3538, 0.5147, 0.2457]], "relaxed_in": "r²SCAN+U (U = 1.7 eV on Mn and 1 eV on V)", "starting_structure": "a measured one from the Crystallography Open Database"}, "values": {"has_imaginary_modes": false, "highest_frequency_cm-1": 933, "optical_frequencies_at_gamma_cm-1": [82, 94, 111, 115, 133, 142, 149, 152, 164, 168, 176, 185, 190, 200, 201, 211, 211, 214, 222, 225, 242, 255, 262, 277, 282, 285, 292, 310, 319, 322, 328, 341, 350, 352, 359, 364, 364, 395, 404, 413, 452, 453, 470, 474, 477, 523, 537, 562, 562, 575, 608, 617, 636, 658, 681, 685, 688, 748, 750, 795, 840, 898, 915], "highest_longitudinal_frequency_at_gamma_cm-1": 933, "frequencies_at_zone_boundary_cm-1": {"q = (0, 0, 1/2)": [36, 40, 69, 81, 92, 106, 122, 124, 144, 146, 161, 168, 172, 173, 177, 184, 190, 191, 204, 205, 218, 219, 237, 239, 264, 266, 273, 285, 288, 309, 312, 316, 321, 325, 346, 347, 357, 359, 366, 368, 396, 401, 413, 451, 457, 470, 474, 479, 522, 538, 559, 567, 592, 607, 623, 634, 667, 682, 683, 690, 746, 769, 815, 845, 917, 919], "q = (0, 1/2, 0)": [51, 70, 80, 91, 94, 120, 123, 130, 144, 150, 153, 159, 164, 172, 175, 195, 200, 201, 204, 204, 216, 221, 235, 247, 259, 270, 281, 282, 289, 301, 302, 305, 314, 337, 345, 346, 358, 363, 371, 378, 393, 397, 422, 439, 466, 471, 476, 476, 521, 533, 553, 565, 614, 627, 630, 655, 664, 671, 695, 696, 746, 753, 799, 848, 913, 921], "q = (0, 1/2, 1/2)": [60, 65, 87, 94, 99, 112, 119, 134, 136, 146, 146, 157, 167, 177, 177, 189, 196, 201, 206, 210, 217, 223, 235, 248, 261, 269, 279, 285, 296, 300, 302, 303, 318, 330, 344, 346, 355, 361, 371, 384, 393, 394, 425, 434, 465, 469, 476, 476, 520, 537, 551, 566, 605, 616, 632, 652, 671, 676, 697, 700, 755, 758, 815, 834, 907, 918], "q = (1/2, 0, 1/2)": [65, 74, 84, 100, 111, 111, 117, 133, 136, 137, 150, 167, 172, 175, 184, 186, 196, 205, 215, 215, 218, 225, 233, 240, 250, 268, 282, 282, 296, 300, 301, 305, 324, 327, 343, 356, 356, 360, 372, 374, 398, 403, 435, 442, 455, 458, 478, 481, 536, 539, 553, 565, 609, 612, 648, 650, 658, 683, 694, 712, 752, 753, 793, 843, 909, 911], "q = (1/2, 1/2, 1/2)": [68, 84, 93, 93, 97, 113, 117, 121, 139, 153, 158, 163, 164, 176, 183, 186, 195, 199, 206, 217, 219, 225, 234, 238, 250, 260, 275, 286, 288, 296, 305, 310, 330, 337, 337, 352, 361, 361, 382, 395, 402, 403, 410, 440, 456, 463, 484, 492, 525, 531, 552, 586, 588, 614, 626, 628, 659, 667, 694, 712, 744, 762, 794, 854, 912, 917], "q = (1/2, 0, 0)": [73, 76, 82, 83, 103, 109, 110, 126, 126, 142, 157, 164, 178, 184, 184, 190, 193, 201, 208, 214, 226, 229, 235, 238, 257, 274, 283, 290, 292, 303, 304, 312, 325, 325, 336, 345, 346, 360, 373, 387, 396, 404, 429, 433, 452, 456, 479, 480, 536, 543, 553, 569, 594, 616, 625, 645, 670, 673, 699, 708, 753, 756, 808, 852, 903, 916], "q = (1/2, 1/2, 0)": [74, 77, 86, 93, 99, 108, 116, 129, 139, 150, 152, 168, 169, 174, 180, 181, 193, 207, 213, 215, 218, 220, 229, 242, 254, 268, 270, 276, 296, 299, 306, 312, 323, 336, 344, 356, 358, 367, 375, 385, 402, 406, 412, 438, 454, 464, 481, 495, 524, 530, 551, 585, 586, 618, 622, 629, 657, 668, 694, 735, 746, 758, 811, 837, 911, 916]}, "dispersion_cm-1": {"(ζ, 0, 0)": {"ζ = 0": [0, 0, 0, 82, 94, 111, 117, 133, 142, 149, 153, 164, 169, 176, 186, 190, 199, 201, 211, 214, 216, 222, 225, 243, 261, 262, 277, 282, 289, 304, 310, 319, 322, 328, 344, 350, 353, 359, 364, 372, 396, 404, 413, 452, 454, 471, 477, 478, 537, 561, 562, 564, 604, 608, 636, 637, 658, 682, 685, 690, 748, 759, 825, 840, 901, 915], "ζ = 1/4*": [44, 47, 78, 87, 98, 107, 118, 128, 141, 142, 152, 165, 174, 179, 182, 190, 196, 203, 208, 209, 214, 228, 230, 242, 264, 270, 275, 283, 290, 302, 307, 318, 326, 327, 337, 342, 357, 362, 370, 381, 395, 406, 415, 436, 458, 463, 476, 481, 537, 554, 557, 571, 588, 615, 631, 648, 658, 676, 695, 700, 749, 759, 815, 848, 902, 916], "ζ = 1/2": [73, 76, 82, 83, 103, 109, 110, 126, 126, 142, 157, 164, 178, 184, 184, 190, 193, 201, 208, 214, 226, 229, 235, 238, 257, 274, 283, 290, 292, 303, 304, 312, 325, 325, 336, 345, 346, 360, 373, 387, 396, 404, 429, 433, 452, 456, 479, 480, 536, 543, 553, 569, 594, 616, 625, 645, 670, 673, 699, 708, 753, 756, 808, 852, 903, 916]}, "(0, ζ, 0)": {"ζ = 0": [0, 0, 0, 82, 94, 111, 115, 133, 143, 149, 153, 164, 168, 176, 190, 192, 199, 202, 211, 211, 215, 222, 225, 243, 257, 262, 277, 282, 291, 292, 310, 319, 322, 328, 349, 350, 354, 359, 364, 366, 401, 404, 413, 452, 456, 470, 477, 479, 537, 554, 562, 573, 599, 608, 636, 646, 658, 682, 685, 690, 748, 752, 797, 840, 915, 920], "ζ = 1/4*": [33, 45, 67, 81, 99, 112, 119, 132, 142, 150, 155, 157, 166, 176, 184, 189, 199, 202, 206, 210, 215, 225, 229, 248, 255, 271, 277, 280, 287, 296, 306, 314, 321, 333, 340, 348, 356, 359, 370, 379, 391, 403, 420, 444, 460, 469, 475, 480, 530, 550, 553, 564, 605, 623, 633, 651, 661, 676, 688, 695, 748, 753, 798, 844, 914, 920], "ζ = 1/2": [51, 70, 80, 91, 94, 120, 123, 130, 144, 150, 153, 159, 164, 172, 175, 195, 200, 201, 204, 204, 216, 221, 235, 247, 259, 270, 281, 282, 289, 301, 302, 305, 314, 337, 345, 346, 358, 363, 371, 378, 393, 397, 422, 439, 466, 471, 476, 476, 521, 533, 553, 565, 614, 627, 630, 655, 664, 671, 695, 696, 746, 753, 799, 848, 913, 921]}, "(0, 0, ζ)": {"ζ = 0": [0, 0, 0, 82, 94, 111, 116, 133, 142, 149, 156, 164, 173, 179, 185, 190, 199, 206, 211, 211, 215, 222, 225, 242, 256, 262, 277, 282, 287, 292, 310, 319, 322, 328, 341, 350, 353, 359, 364, 365, 404, 404, 413, 452, 456, 470, 475, 477, 524, 537, 562, 565, 590, 608, 619, 636, 658, 684, 685, 689, 748, 765, 829, 840, 915, 921], "ζ = 1/4*": [24, 27, 48, 79, 93, 112, 117, 131, 143, 151, 155, 163, 173, 177, 180, 188, 193, 196, 208, 210, 217, 222, 230, 242, 259, 265, 275, 283, 288, 300, 310, 318, 323, 327, 344, 347, 357, 359, 364, 368, 397, 405, 413, 452, 457, 470, 474, 479, 523, 538, 560, 566, 591, 607, 621, 635, 662, 682, 685, 689, 747, 767, 821, 843, 916, 920], "ζ = 1/2": [36, 40, 69, 81, 92, 106, 122, 124, 144, 146, 161, 168, 172, 173, 177, 184, 190, 191, 204, 205, 218, 219, 237, 239, 264, 266, 273, 285, 288, 309, 312, 316, 321, 325, 346, 347, 357, 359, 366, 368, 396, 401, 413, 451, 457, 470, 474, 479, 522, 538, 559, 567, 592, 607, 623, 634, 667, 682, 683, 690, 746, 769, 815, 845, 917, 919]}}, "density_of_states": {"bin_width_cm-1": 50, "percent_of_modes": [1, 6, 8, 11, 10, 9, 9, 8, 5, 6, 3, 4, 5, 5, 2, 2, 2, 0, 3]}, "mean_frequency_cm-1": 376, "mean_frequency_by_element_cm-1": {"Mn": 193, "V": 352, "Te": 179, "O": 438}, "debye_temperature_of_the_mean_frequency_K": 722, "widest_gap_cm-1": 44, "branch_groups": [{"branches": 48, "range_cm-1": [0, 506], "kinetic_energy_percent": {"O": 55, "V": 21, "Mn": 12, "Te": 12}}, {"branches": 12, "range_cm-1": [517, 735], "kinetic_energy_percent": {"O": 88}}, {"branches": 2, "range_cm-1": [744, 769], "kinetic_energy_percent": {"O": 92}}, {"branches": 2, "range_cm-1": [793, 854], "kinetic_energy_percent": {"O": 79, "V": 20}}, {"branches": 2, "range_cm-1": [898, 933], "kinetic_energy_percent": {"O": 75, "V": 25}}], "zero_point_energy_meV_per_atom": 70.0, "vibrational_free_energy_meV_per_atom": {"50 K": 70, "100 K": 68, "200 K": 60, "298 K": 44, "600 K": -41, "1000 K": -207}, "vibrational_entropy_J_per_K_mol_atoms": {"50 K": 1.2, "100 K": 4.6, "200 K": 12.3, "298 K": 19.0, "600 K": 33.7, "1000 K": 45.8}, "isochoric_heat_capacity_J_per_K_mol_atoms": {"50 K": 2.7, "100 K": 7.6, "200 K": 14.7, "298 K": 18.6, "600 K": 22.9, "1000 K": 24.2}, "isochoric_specific_heat_at_298_K_J_per_g_K": 0.517, "mean_on_site_force_constant_N_per_m": {"Mn": 142, "V": 499, "Te": 424, "O": 227}, "rms_displacement_along_one_axis_at_298_K_Å": {"Mn": 0.086, "V": 0.071, "Te": 0.08, "O": 0.095}, "rms_displacement_along_one_axis_at_0_K_Å": {"Mn": 0.044, "V": 0.038, "Te": 0.034, "O": 0.059}, "rms_displacement_by_axis_at_298_K_Å": {"Mn": {"a": 0.081, "b": 0.091, "c": 0.084}, "V": {"a": 0.068, "b": 0.071, "c": 0.074}, "Te": {"a": 0.081, "b": 0.082, "c": 0.079}, "O": {"a": 0.09, "b": 0.093, "c": 0.094}}}, "ground_state": {"method": "r²SCAN+U", "program": "dft", "energy_above_hull_meV_per_atom": 0, "magnetic_order": "ferromagnetic"}, "notes_on_the_results": {"notes": ["The zone's boundary is listed only where a wave doubles the cell. The softest mode there has 38% of its kinetic energy on Te, 25% on O, 24% on V and 13% on Mn.", "The forces are those of its calculated ferromagnetic order at 0 K."]}, "run_times": {"this_property": ["r²SCAN+U single point, 298 runs (spin-polarised): from 16 s (22 atoms, 96 k-points) to 5.1 min (44 atoms, 48 k-points) on 16 vCPUs, summing to 6.9 h.", "PBEsol+U single point, 4 runs (22 atoms, spin-polarised): from 24 s (3×3×3 k-mesh, light settings) to 54 s (36 k-points) on 4 vCPUs (Intel Xeon), summing to 2.5 min.", "PBEsol+U single point (22 atoms, 150 k-points, spin-polarised): 46 s on 16 vCPUs (Intel Xeon).", "PBEsol+U search for the lowest filling of the orbitals, 2 runs (22 atoms, 12 k-points, spin-polarised, light settings): 17 to 55 s each on 4 vCPUs (Intel Xeon).", "PBEsol+U relaxation (22 atoms, 36 k-points, spin-polarised, 7 steps): 14 s on 16 vCPUs (AMD EPYC).", "PBEsol+U single point with band energies, 3 runs (22 atoms, 150 k-points, spin-polarised): from 16 s (bands at 15 k-points) to 54 s (bands at 44 k-points) on 16 vCPUs, summing to 91 s.", "PBEsol+U DFPT permittivity and Born charges with their ground state (22 atoms, 80 k-points, further k-points of its own for the field's response, spin-polarised): 3.2 min on 16 vCPUs (Intel Xeon).", "phonopy, phonon spectrum and thermal properties from given force constants (22 atoms): 35 s on 4 vCPUs (Intel Xeon).", "phonopy, phonon density of states from given force constants (22 atoms): 13 s on 4 vCPUs (Intel Xeon).", "phonopy, phonon dispersion from given force constants (22 atoms): 2 s on 4 vCPUs (Intel Xeon).", "Together these used 113 vCPU-hours."]}}